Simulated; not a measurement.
{"formula": "CuAlCr4S8", "space_group": "F-43m", "property": "lattice thermal conductivity", "of": {"temperature_K": 300}, "method": {"name": "the phonons' Boltzmann equation with three-phonon, four-phonon and isotope scattering but none by spins, and wave-like tunnelling between branches, on forces from r²SCAN", "program": "The DFT code, phono3py 4.13 and FourPhonon 1.3, with our own scripts for the force constants", "known_error": "In our test of r²SCAN near 300 K on 44 crystals that are bonded in three dimensions, it lay typically 13% above single crystals' measured values and 50% above polycrystals', and one in ten was off by a factor of 2. None of those was a metal or a magnet, or held hydrogen."}, "notes": ["The conductivity is a mean over directions, for the perfect lattice as it is at 0 K, whether or not that survives to this temperature.", "The force constants were fitted to the forces in 28 randomly displaced supercells, with Born charges found by perturbation theory with PBEsol+U, on the crystal as relaxed in that, with a U of 2.8 eV on Cr.", "The strongest bonds set the cubic forces' share, which says little of a loosely held atom.", "The carriers' medians are weighted by the heat that each mode carries, and that of the free path needn't be the product of the other two. These medians follow whichever modes still carry the heat, so more scattering can raise them.", "Branches are counted from the lowest at each wavevector.", "The phonons' mesh has 729 wavevectors, and a listed mode's share of the heat is that of all its equivalent wavevectors together. The modes nearest Γ also stand for the longer waves that the mesh misses, so their shares, and those of the lowest frequencies, depend on the mesh.", "Tunnelling between branches is in the conductivity, and is left out of the shares of the heat and of the medians.", "The grains' walls are taken to scatter every phonon.", "The crystal is taken as perfectly ordered, and any mixing of its elements on one kind of site, as in a solid solution, would usually lower the conductivity, and greatly if their masses differ widely.", "An element's sites are numbered in the order in which the structure lists them.", "The heat capacity and the diffusivity too are the vibrations' alone.", "Wavevectors q are in the reciprocal axes of the conventional cell.", "The remaining notes are on the crystal's structure and ground state.", "r²SCAN can choose the wrong magnetic order, or give one to a crystal that really has none."], "caution": "The crystal's structure or ground state is in some doubt; see the notes after the results.", "structure": {"cell": {"a": 9.936}, "sites": [["Cu", "4a", 0, 0, 0], ["Al", "4c", 0.25, 0.25, 0.25], ["Cr", "16e", 0.6281, 0.6281, 0.6281], ["S", "16e", 0.3819, 0.3819, 0.3819], ["S", "16e", 0.8667, 0.8667, 0.8667]], "relaxed_in": "r²SCAN", "starting_structure": "a calculated one from the Materials Project"}, "values": {"conductivity_W_per_m_K": 14, "isotopically_pure_conductivity_W_per_m_K": 15, "conductivity_in_100_nm_grains_W_per_m_K": 5.6, "frequency_below_which_heat_is_carried_in_100_nm_grains_cm-1": {"50%": 77, "90%": 199}, "percent_of_heat_by_the_lowest_three_branches_in_100_nm_grains": 76, "lattice_thermal_diffusivity_mm2_per_s": 7.0, "isochoric_heat_capacity_MJ_per_m3_K": 2.06, "heat_carriers": {"median_free_path_nm": 230, "median_speed_km_per_s": 3.3, "median_lifetime_ps": 53, "percent_of_heat_capacity_that_carries_half_the_heat": 0.47}, "frequency_below_which_heat_is_carried_cm-1": {"50%": 47, "90%": 109}, "percent_of_heat_by_frequency_cm-1": {"0 to 40": 25, "40 to 60": 36, "60 to 80": 19, "80 to 100": 9, "100 to 120": 2, "120 to 140": 1, "140 to 160": 2, "160 to 180": 2, "180 to 200": 1, "over 200": 4}, "percent_of_heat_by_branch": {"1": 31, "2": 40, "3": 20, "4": 0, "5": 0, "6": 0, "7 to 42": 9}, "modes_that_carry_the_most_heat": [{"branch": 3, "at": "q = (1/9, 1/9, 1/9)", "equivalent_wavevectors": 8, "frequency_cm-1": 44, "speed_km_per_s": 6.6, "lifetime_ps": 85, "percent_of_heat": 8.7}, {"branch": 2, "at": "q = (1/3, 1/9, 1/9)", "equivalent_wavevectors": 24, "frequency_cm-1": 44, "speed_km_per_s": 3.3, "lifetime_ps": 120, "percent_of_heat": 6.9}, {"branch": 2, "at": "q = (2/9, 2/9, 0)", "equivalent_wavevectors": 12, "frequency_cm-1": 39, "speed_km_per_s": 3.6, "lifetime_ps": 160, "percent_of_heat": 5.6}, {"branch": 1, "at": "q = (1/3, 1/9, 1/9)", "equivalent_wavevectors": 24, "frequency_cm-1": 43, "speed_km_per_s": 3.5, "lifetime_ps": 78, "percent_of_heat": 4.8}, {"branch": 2, "at": "q = (2/9, 0, 0)", "equivalent_wavevectors": 6, "frequency_cm-1": 27, "speed_km_per_s": 3.6, "lifetime_ps": 220, "percent_of_heat": 4.6}, {"branch": 1, "at": "q = (2/9, 0, 0)", "equivalent_wavevectors": 6, "frequency_cm-1": 27, "speed_km_per_s": 3.6, "lifetime_ps": 220, "percent_of_heat": 4.6}, {"branch": 2, "at": "q = (1/9, 1/9, 1/9)", "equivalent_wavevectors": 8, "frequency_cm-1": 22, "speed_km_per_s": 3.4, "lifetime_ps": 140, "percent_of_heat": 3.8}, {"branch": 1, "at": "q = (1/9, 1/9, 1/9)", "equivalent_wavevectors": 8, "frequency_cm-1": 22, "speed_km_per_s": 3.4, "lifetime_ps": 140, "percent_of_heat": 3.8}], "heat_capacity_weighted_anharmonic_linewidth_percent_of_frequency": 0.7, "cubic_forces_at_classical_thermal_displacements_percent_of_harmonic": 16, "four_phonon_percent_of_heat_carrying_phonons_scattering": 6, "tunnelling_percent_of_conductivity": 1}, "ground_state": {"method": "r²SCAN", "program": "dft", "energy_above_hull_meV_per_atom": 0, "magnetic_order": "antiferromagnetic"}, "notes_on_the_results": {"notes": ["The forces are those of the antiferromagnetic state that was calculated, at 0 K. Its spins then have less symmetry than the crystal, so the fit averages the force constants over their domains, and misses the harmonic forces by 2.7%. Heat that the spins carry is left out, and so is their scattering of phonons. That scattering would lower the lattice's part, above all where the spins are disordered. In our test at 300 K, MnF₂, MnO and MnTe, and NiO and Fe₂O₃ with a U, came out at 0.7 to 1.4 times their measured conductivities, but Cr₂O₃ at 3.4 times.", "The conductivity would be 7% higher without four-phonon scattering, and unchanged in the relaxation-time approximation.", "Our own correction for the longest sound waves, which phono3py's mesh samples poorly, gives 15% of the conductivity.", "By the fitted force constants, the lowest optical mode at Γ is 122 cm⁻¹, with 75% of its kinetic energy on Cu, 14% on S and 11% on Cr; and the lowest mode of the waves that double the cell, at L, is 80 cm⁻¹, moving the atoms mostly across the wavevector, with 41% of its kinetic energy on S (25% on S2 and 16% on S1), 38% on Cr and 20% on Cu. A mode can be low because its atoms are heavy, so these shares needn't show which atom is held most loosely.", "A separate calculation of its harmonic spectrum, by frozen waves, found no imaginary mode at its own wavevectors.", "The remaining notes are on the crystal's structure and ground state.", "Without a U, the gap in r²SCAN of a compound with moments on an open d shell can be several times too narrow."]}, "run_times": {"this_property": ["Drawing of randomly displaced supercells: 2 s on 4 vCPUs (Intel Xeon).", "r²SCAN single point, 32 runs (spin-polarised): from 28 s (84 atoms, 4 k-points) to 3.2 min (140 atoms, 12 k-points) on 16 vCPUs (AMD EPYC), summing to 35 min.", "PBEsol+U single point (28 atoms, 36 k-points, spin-polarised): 36 s on 4 vCPUs (AMD EPYC).", "PBEsol+U single point (28 atoms, 96 k-points, spin-polarised): 22 s on 16 vCPUs (AMD EPYC).", "PBEsol+U relaxation (28 atoms, 36 k-points, spin-polarised, 5 steps): 15 s on 16 vCPUs (AMD EPYC).", "PBEsol+U single point with band energies, 4 runs (28 atoms, 96 k-points, spin-polarised): from 21 s (bands at 6 k-points) to 44 s (bands at 34 k-points) on 16 vCPUs (AMD EPYC), summing to 2.1 min.", "PBEsol+U DFPT permittivity and Born charges with their ground state (28 atoms, 64 k-points, further k-points of its own for the field's response, spin-polarised): 2.4 min on 16 vCPUs (AMD EPYC).", "phono3py and FourPhonon, phonon Boltzmann transport with three-phonon scattering and randomly sampled four-phonon processes, after a fit of force constants to given forces (14 atoms, 729 three-phonon q-points): 89 s on 16 vCPUs (AMD EPYC).", "Together these used 11 vCPU-hours."]}}